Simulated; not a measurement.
{"formula": "V3Te4", "space_group": "C2/m", "property": "plasma frequency and Fermi velocity", "method": {"name": "r²SCAN", "program": "The DFT code and BoltzTraP2 26.3.1", "known_error": "In our tests on 28 metals, its plasma frequencies missed the measured ones by 13% in the median and were mostly too high, most of all in the magnets Fe and FeSn, at 1.7 and 2.6 times the measured."}, "notes": ["BoltzTraP2 interpolated the bands from 952 irreducible k-points. The sums over the Fermi surface are at 300 K, without spin–orbit coupling. The plasma frequency is Drude's, unscreened. All electrons are taken to have one mean free path λ, which isn't calculated. Correlations that make electrons heavier are left out.", "These are the figures of the magnetic order that is given, and can change much with that order.", "The remaining notes are on the crystal's structure and ground state.", "r²SCAN can give a metal moments that are too large, or that the real one lacks, and can choose the wrong order.", "r²SCAN's large moments on V made several metals' volumes over 5% too large in our tests."], "caution": "The crystal's structure or ground state is in some doubt; see the notes after the results.", "values": {"plasma_frequency_eV": 1.71, "rms_fermi_velocity_1e5_m_per_s": 2.09, "resistivity_times_mean_free_path_1e-16_ohm_m2": 39.9, "lowest_plasma_frequency_eV": 1.38, "highest_plasma_frequency_eV": 2.01, "resistivity_times_mean_free_path_along_best_axis_1e-16_ohm_m2": 26.9, "resistivity_times_mean_free_path_along_worst_axis_1e-16_ohm_m2": 59.9, "spin_polarisation_of_current_percent": 84}, "structure": {"cell": {"a": 14.365, "b": 3.998, "c": 6.931, "beta": 120.4}, "sites": [["V", "2a", 0, 0, 0], ["V", "4i", 0.2571, 0, 0.2268], ["Te", "4i", 0.1134, 0, 0.7749], ["Te", "4i", 0.3647, 0, 0.7042]], "relaxed_in": "r²SCAN", "starting_structure": "a calculated one from the Alexandria database"}, "ground_state": {"method": "r²SCAN", "program": "dft", "energy_above_hull_meV_per_atom": 0, "magnetic_order": "ferromagnetic", "kind_of_order_is_decided_in_this_method": false}, "notes_on_the_results": {"notes": ["The plasma frequency is 2.01 eV along b, 1.67 at 11° from the normal to the bc plane and 1.38 at 11° from c, with a root mean square of 1.71.", "The resistivity times λ is 26.9 × 10⁻¹⁶ Ω m² along b, 47.1 at 12° from the normal to the bc plane and 59.9 at 12° from c, with a harmonic mean of 39.9.", "The mean plasma frequency is 1.63 eV for the majority spin and 0.49 eV for the minority spin, which add in squares. In these sums the two spins have 0.62 and 0.01 states per eV and atom, with root-mean-square velocities of 2.02 and 5.77 × 10⁵ m/s. With one relaxation time, the current's spin polarisation is 84%, in favour of the majority spin.", "The remaining notes are on the crystal's structure and ground state.", "The crystal's relaxation moved far from the starting structure.", "Learned potentials relaxed some other structures of this formula and put them higher, and DFT didn't calculate them, so one may still be lower.", "The magnetic order is undecided, since the lowest states are too close to rank with confidence."]}, "run_times": {"this_property": ["r²SCAN single point with band energies, 6 runs (7 atoms, 640 k-points, spin-polarised): from 21 s (bands at 137 k-points) to 30 s (bands at 476 k-points) on 16 vCPUs, summing to 2.5 min.", "BoltzTraP2, band interpolation and Boltzmann transport, 3 runs (7 atoms, 7 bands): from 4 s (137 irreducible k-points) to 6 s (952 irreducible k-points) on 4 vCPUs (AMD EPYC), summing to 14 s.", "Together these used 41 vCPU-minutes."]}}